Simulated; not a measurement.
{"formula": "TaV(PO4)3", "space_group": "R3c", "property": "band gap", "method": {"name": "HSE06, without phonons or spin–orbit coupling, but for the values that name the coupling", "program": "dft", "known_error": "In our tests on seven magnetic oxides of Ti or V, HSE06's gap was 0.9 to 2.2 eV wider than the measured one."}, "notes": ["Excitations within a partly filled d shell can absorb light far below this gap.", "That is with the moments along c, and is only an estimate, since a magnet's band edges may be other states in the two methods.", "The remaining notes are on the crystal's structure and ground state.", "r²SCAN+U can choose the wrong magnetic order, or give one to a crystal that really has none.", "A U can give moments to a compound with one d electron that really has none, as it does the metal SrVO₃, and VO₂, whose ions really pair."], "caution": "The crystal's structure or ground state is in some doubt; see the notes after the results.", "values": {"band_gap_eV": 2.66, "gap_type": "direct", "valence_top_at": "Γ", "conduction_bottom_at": "Γ", "least_direct_gap_eV": 2.66, "band_gap_with_spin_orbit_eV": 2.64, "sizes_of_the_largest_moments_within_atomic_spheres_μB": {"V": 0.8}}, "structure": {"cell": {"a": 8.6, "c": 21.62}, "sites": [["Ta", "6a", 0, 0, -0.0014], ["V", "6a", 0, 0, 0.2181], ["P", "18b", 0.0561, 0.3777, 0.2775], ["O", "18b", 0.0201, 0.1931, 0.5531], ["O", "18b", 0.0357, 0.1933, 0.27], ["O", "18b", 0.1565, 0.4661, 0.6166], ["O", "18b", 0.1657, 0.467, 0.335]], "relaxed_in": "r²SCAN+U (U = 1 eV on V)", "starting_structure": "a guess, made by putting other elements into another crystal's structure, and relaxing or resizing it with learned potentials"}, "ground_state": {"method": "r²SCAN+U", "program": "dft", "energy_above_hull_meV_per_atom": 0, "band_gap_eV": 1.0, "band_gap_with_spin_orbit_eV": 0.98, "magnetic_order": "ferromagnetic", "kind_of_order_is_decided_in_this_method": false}, "notes_on_the_results": {"notes": ["Both edges belong to the majority spin.", "The gap with spin–orbit coupling is HSE06's, less the 0.02 eV that the coupling takes from the gap in r²SCAN+U on this structure.", "The remaining notes are on the crystal's structure and ground state.", "The magnetic order is undecided, since the lowest states are too close to rank with confidence.", "The gap depends on the order: in r²SCAN+U and on the same k-points, another state, with opposed spins and no net moment, has a gap that is 0.15 eV wider."]}, "run_times": {"this_property": ["HSE06 single point with band energies (34 atoms, 16 k-points, bands at 2 k-points, spin-polarised): 1.9 min on 16 vCPUs (AMD EPYC)."]}}